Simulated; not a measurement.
{"formula": "In12GaBi3", "space_group": "P4/mmm", "property": "relaxed structure and formation energy", "method": {"name": "r²SCAN", "program": "dft", "known_error": "On alloys and other crystals with few anions or none in our tests, it missed measured formation enthalpies by 0.05 eV per atom and volumes by 1.5% on average. Its competing phases and elements may have used any of our builds. Put on one zero, their energies agreed within 0.13 meV per atom in nine of ten, but about one magnetic run in fifty ended in another state."}, "notes": ["A learned potential took the relaxation's first steps, and DFT finished it. No distortion of lower symmetry was looked for, except any that an order of spins or orbitals brings, so the crystal may be unstable against one.", "The hull is built from a list of measured and predicted phases of these elements, in the same method. Most of those were relaxed by a learned potential and then loosely by DFT, which in a few left the potential's cell as it was.", "Without spin–orbit coupling, which lowers free atoms of Tl, Pb, Bi and Po, the cohesive energy is too high.", "The states at the Fermi level are averaged over about 0.1 eV.", "A label such as In1 counts that element's sites, in the structure's order.", "The formation energy is relative to tetragonal In, α-Ga and rhombohedral Bi.", "Our list of phases has no other structure of this formula, so none was compared."], "caution": "Some of these results are doubtful; see the notes after them.", "structure": {"cell": {"a": 4.973, "c": 17.691}, "sites": [["In", "1a", 0, 0, 0], ["In", "1b", 0, 0, 0.5], ["In", "2g", 0, 0, 0.2473], ["In", "4i", 0, 0.5, 0.1134], ["In", "4i", 0, 0.5, 0.3714], ["Ga", "1c", 0.5, 0.5, 0], ["Bi", "1d", 0.5, 0.5, 0.5], ["Bi", "2h", 0.5, 0.5, 0.2361]], "relaxed_in": "r²SCAN", "before_relaxation": {"source": "a calculated one from the Alexandria database", "space_group": "P4/mmm", "cell": {"a": 5.001, "c": 18.061}, "sites": [["In", "1a", 0, 0, 0], ["In", "1b", 0, 0, 0.5], ["In", "2g", 0, 0, 0.2447], ["In", "4i", 0, 0.5, 0.1133], ["In", "4i", 0, 0.5, 0.3709], ["Ga", "1c", 0.5, 0.5, 0], ["Bi", "1d", 0.5, 0.5, 0.5], ["Bi", "2h", 0.5, 0.5, 0.237]]}}, "values": {"formation_energy_eV_per_atom": 0.049, "energy_above_hull_meV_per_atom": 92, "cohesive_energy_eV_per_atom": 2.36, "band_gap_eV": 0.0, "states_at_fermi_level_per_eV_per_atom": 0.48, "unenhanced_sommerfeld_coefficient_mJ_per_K2_per_mol_of_atoms": 1.14, "density_g_per_cm3": 7.87, "volume_Å3_per_atom": 27.35, "magnetic_order": "none", "formation_energy_with_spin_orbit_eV_per_atom": 0.047, "band_gap_with_spin_orbit_eV": 0.0, "states_at_fermi_level_with_spin_orbit_per_eV_per_atom": 0.49, "dimensions_of_bonding": 3, "is_polar": false, "nearest_neighbours_Å": {"In–Ga": 3.19, "In–In": 3.19, "In–Bi": 3.3}, "neighbours": {"In1": "8 In at 3.19 Å and 4 Ga at 3.52 Å [cuboctahedron]", "In2 and In3": "8 In at 3.32 to 3.43 Å and 4 Bi at 3.52 Å [cuboctahedron]", "In4": "8 In (2 at 3.19, 2 at 3.43 and 4 at 3.52 Å), 2 Ga at 3.19 Å and 2 Bi at 3.30 Å", "In5": "8 In (2 at 3.32, 2 at 3.37 and 4 at 3.52 Å) and 4 Bi (2 at 3.37 and 2 at 3.45 Å) [cuboctahedron]", "Ga": "12 In (8 at 3.19 and 4 at 3.52 Å) [cuboctahedron]", "Bi1 and Bi2": "12 In at 3.30 to 3.52 Å [cuboctahedron]"}, "lowest_mixture_of_other_formulas": [{"formula": "In", "space_group": "Cmce", "share_of_atoms": 0.562, "formation_energy_eV_per_atom": -0.019, "lies_below_the_elements_reference": true, "structure_is_by_analogy": true}, {"formula": "InBi", "space_group": "F-43m", "share_of_atoms": 0.375, "formation_energy_eV_per_atom": -0.087, "structure_is_from": "the Materials Project"}, {"formula": "Ga", "share_of_atoms": 0.062}], "energy_above_that_mixture_meV_per_atom": 92}, "notes_on_the_results": {"notes": ["The values with spin–orbit coupling rest on a further run, with no atom moved. All the others leave it out. The coupling's change in the states at the Fermi level is only rough, above all near a band's edge, since its tetrahedra aren't corrected for the bands' curvature.", "In a separate calculation of its elastic constants at 0 K, a strain lowered the structure's energy, so it came out mechanically unstable. These values are for it undistorted.", "The InBi in the mixture lies 63 meV per atom below a measured form, which is in space group P4/nmm (COD 9008957).", "No lower state came from starting with parallel or opposed spins."]}, "run_times": {"relaxation_and_ground_state": ["The learned potential PET-MAD, first guess at the structure, which DFT may not use (16 atoms): 11 s on 4 vCPUs (Intel Xeon).", "r²SCAN single point, 7 runs (16 atoms): from 8 s (72 k-points, light settings) to 43 s (72 k-points, spin-polarised, light settings) on 4 vCPUs, summing to 2.1 min.", "r²SCAN single point, 4 runs (32 atoms, spin-polarised, light settings): from 13 s to 19 s (both of those: 36 k-points) on 16 vCPUs (AMD EPYC), summing to 59 s.", "r²SCAN relaxation, 2 runs (16 atoms, 6 steps): 16 s (98 k-points) and 23 s (484 k-points) on 16 vCPUs (AMD EPYC).", "r²SCAN single point with band energies (16 atoms, 128 k-points, bands at 79 k-points): 16 s on 16 vCPUs (AMD EPYC).", "r²SCAN single point with density of states (16 atoms, 50 k-points, 400-point k-mesh for the density of states): 14 s on 16 vCPUs (Intel Xeon).", "r²SCAN+SOC single point with density of states (16 atoms, 50 k-points, 400-point k-mesh for the density of states): 37 s on 16 vCPUs (Intel Xeon).", "Together these used 53 vCPU-minutes."]}}